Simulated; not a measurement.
{"formula": "Sc4Co3", "space_group": "R-3m", "property": "magnetic moments under pressure", "method": {"name": "r²SCAN, from cells of slightly less and more volume with the shape and atoms relaxed, at 0 K", "program": "dft", "known_error": "In our tests of r²SCAN on three strongly magnetic metals, the net moment's fall with pressure was within 12% of the measured one in two of them, but three times too small in YFe₂, and in 29 crystals whose d ln m/d ln V was 1 or more, another meta-GGA found no magnetic order in half, and typically differed by a factor of two in the rest."}, "notes": ["The remaining notes are on the crystal's structure and ground state.", "r²SCAN puts the magnetic metals Cr, Fe and Co too low in energy beside many of their compounds, so one that has been made can seem unstable, most of all where that element is among its competing phases.", "r²SCAN can give a metal moments that are too large, or that the real one lacks, and can choose the wrong order."], "caution": "The crystal's structure or ground state is in some doubt; see the notes after the results.", "values": {"log_moment_slope_with_log_volume": 2.95, "hydrostatic_bulk_modulus_GPa": 78.2}, "structure": {"cell": {"a": 4.408, "c": 21.427}, "sites": [["Sc", "6c", 0, 0, 0.1259], ["Sc", "6c", 0, 0, 0.377], ["Co", "3a", 0, 0, 0], ["Co", "6c", 0, 0, 0.2536]], "relaxed_in": "r²SCAN", "starting_structure": "a calculated one from the Alexandria database"}, "ground_state": {"method": "r²SCAN", "program": "dft", "energy_above_hull_meV_per_atom": 108, "magnetic_order": "antiferromagnetic"}, "notes_on_the_results": {"notes": ["With 2% less and more volume (steps of 0.02 in ln V), and the shape and atoms relaxed, in the same magnetic order, the pressure changes by +1.63 and −1.49 GPa, which is a bulk modulus of 78.2 GPa. Each 1% of volume changes a by 0.31% and c by 0.38%.", "The integral of the spin density's size, which is 0.72 μB per atom, changes by −6.14% when squeezed and by +5.67% when stretched, so d ln m/d ln V is 2.95.", "The remaining notes are on the crystal's structure and ground state.", "In its magnetic order, a distortion strains the crystal by up to 1.0% and shifts atoms by up to 0.02 Å, which is averaged out in the structure that is given."]}, "run_times": {"this_property": ["r²SCAN relaxation in a fixed cell, 7 runs (14 atoms, 384 k-points, spin-polarised): from 24 s (1 step) to 98 s (4 steps) on 16 vCPUs, summing to 6.3 min."]}}